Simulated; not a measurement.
{"material": "amorphous SiO₂/largely crystalline HfO₂ with an oxide layer of 75% Ti and 25% Mo", "family": "dipole layers between amorphous silica and largely crystalline hafnia", "design": {"dopant": "Ti", "codopant": "Mo", "share": 25}, "added_cations_1e14_per_cm2": {"Mo": 1.81, "Ti": 5.44}, "method": "Learned potentials made this structure. NEP89 quenched the two films, and PET-MAD relaxed them, and then, with every mass set to 25 u, melted the middle of the stack at 5000 K, held it at 3200 K for 4.5 ps, cooled it to 1400 K in 9 ps and then to 100 K, and relaxed it. r²SCAN at 500 eV (PAW, Γ point, dipole correction) then relaxed it for up to 12 steps, towards 0.12 eV/Å. Atoms tagged 0 stayed where the potentials put them, and those tagged 2 moved as one body. The undoped stacks' and crystalline oxides' values were calculated beforehand in the DFT code, with the same PAW files. A threshold shift is the vacuum step of a blank, which is the same stack with a layer of HfO₂, less this stack's.", "check_against_measurements": "This method missed its check: for six elements, differences between mean shifts were 0.32 V off, where 0.25 was allowed and predicting no change gives 0.44. That supports a large change's direction, and not its size. The other quantities are unchecked. No measured shift was compared for Mo. Measured with Ti alone, in other stacks: about +0.25 V for 1 nm of its oxide (Maeng et al., Applied Physics Letters 96, 082905, 2010).", "limits": "There is no silicon channel, gate metal or fixed charge, and the layer was put at the interface by hand. The potentials have no explicit long-range electrostatics. PET-MAD's energies favour large dipoles more than r²SCAN's do, so it probably exaggerates differences between layers. The slab's free faces can set its gap. The melt's height is fixed by an assumed volume for each oxide, which the added thickness mostly repeats.", "note": "This is one small glass. Its step scatters from glass to glass by 0.6 to 1.2 V, depending on the layer, so only the mean of many is a prediction. A state's shares are as the DFT code divides it among the atoms, and another division would give other shares.", "zero_of_the_shifts": "The blank only adds HfO₂ to HfO₂, which should shift nothing, yet its vacuum step lies 0.26 ± 0.05 V from that of the stack with no layer, for an unknown cause. So the zero of these shifts is unsure by about that much, and those from the blank were mostly more negative than the measured ones. This layer's mean shift is negative from the blank and positive from the stack with no layer, so the calculation doesn't show which way it moves a threshold.", "threshold_shift_of_all_cells_V": {"mean": -0.128, "standard_error": 0.061, "cells": 125, "mean_from_the_stack_with_no_layer": 0.131}, "r2SCAN": {"vacuum_step_hafnia_less_silica_eV": -1.252, "slab_gap_eV": 2.706, "highest_filled_state_shares": {"Si": 0.0, "O": 0.93, "Hf": 0.05, "Ti": 0.01, "Mo": 0.0}, "lowest_empty_state_shares": {"Si": 0.01, "O": 0.35, "Hf": 0.01, "Ti": 0.2, "Mo": 0.44}, "threshold_shift_V": -0.532, "largest_force_left_eV_per_angstrom": 0.078, "dopants": {"Mo": {"effective_coordination_number": 3.84, "oxygen_bond_angstrom": 1.769, "share_of_its_oxygens_on_Si": 0.12, "share_of_its_oxygens_on_Hf": 0.25}, "Ti": {"effective_coordination_number": 4.39, "oxygen_bond_angstrom": 1.866, "share_of_its_oxygens_on_Si": 0.33, "share_of_its_oxygens_on_Hf": 0.42}}, "Si_O_Si_bridges": 42, "oxygens_on_one_Si": 12, "O_O_bonds": 0}, "structure_from_the_learned_potentials": {"cell_angstrom": [10.5, 10.5, 30.0], "elements": "Si Si Si O O Si O Si O O O O O Si O Si O Si O O O Si O O Si O O O O O Si Si Si O Si Si O Si O O O O Si O Si O O O O O Si Si O O O Si Si O O O Si O O Si O O O O O O O O O O Hf O Hf Hf Hf O O Hf O O O O O O Hf Hf O Hf Hf O O Hf Hf O O Hf Hf Hf O O O Hf O Hf O Hf Hf O O O O O Hf O O Hf O O O O O O O O O O Hf O O O O O Hf O O Hf O O O Hf O O O Ti O O O Ti Ti O O O Ti O O Ti Mo O O Ti O O Mo O O O", "tags": "01111111100001010101110111110010001100111110011111000000000100001001011121112222112112211221212212122121211122121112112211112121121122212122222111111111111111111111111111", "positions_angstrom": [[6.223, 4.49, 6.853], [5.322, 4.486, 9.543], [8.838, 2.239, 11.166], [3.565, 3.27, 13.188], [0.479, 3.374, 13.266], [2.55, 5.453, 9.846], [1.084, 4.986, 9.375], [3.151, 7.369, 17.467], [2.761, 4.886, 11.344], [4.187, 0.811, 6.203], [7.568, 8.087, 6.304], [6.368, 3.982, 8.381], [7.666, 4.291, 6.105], [5.415, 7.018, 13.107], [9.73, 7.758, 7.786], [3.144, 0.173, 11.752], [4.166, 2.169, 8.397], [8.182, 10.116, 12.362], [9.373, 4.705, 8.04], [8.26, 3.218, 12.34], [1.972, 1.24, 12.108], [3.462, 9.244, 14.224], [4.89, 8.663, 6.658], [1.818, 9.066, 14.275], [9.37, 7.371, 11.699], [6.112, 5.737, 10.14], [8.282, 7.196, 10.512], [7.08, 10.114, 11.155], [3.679, 10.112, 8.496], [10.27, 10.38, 7.513], [7.45, 0.143, 9.645], [9.988, 9.17, 8.527], [6.169, 7.696, 7.113], [6.127, 0.39, 8.678], [6.678, 7.212, 10.255], [4.096, 4.312, 12.075], [9.416, 6.224, 5.756], [9.2, 7.764, 6.251], [9.897, 3.256, 10.436], [4.865, 5.529, 12.774], [4.17, 7.899, 13.707], [0.378, 7.614, 11.188], [1.623, 8.256, 10.38], [8.571, 9.499, 9.204], [10.389, 3.931, 9.052], [5.986, 7.691, 11.699], [8.011, 1.66, 9.884], [5.01, 3.605, 10.891], [2.582, 7.074, 9.849], [8.962, 8.713, 12.533], [9.216, 4.729, 6.41], [3.746, 9.859, 6.876], [6.428, 7.874, 8.737], [5.076, 3.48, 6.248], [2.205, 9.547, 6.336], [0.645, 10.102, 6.18], [0.906, 2.618, 6.51], [0.977, 9.071, 9.147], [0.717, 1.18, 5.708], [3.846, 4.958, 8.967], [3.995, 2.358, 6.777], [5.842, 6.102, 6.815], [2.51, 2.918, 6.385], [4.596, 0.791, 9.159], [4.246, 0.785, 10.723], [0.59, 2.769, 8.13], [10.373, 3.712, 5.834], [2.507, 9.285, 11.243], [10.183, 8.895, 5.485], [6.43, 6.834, 14.353], [3.885, 10.4, 13.166], [7.683, 5.763, 17.204], [9.755, 4.681, 22.693], [6.244, 0.715, 18.925], [8.075, 4.898, 19.009], [0.849, 4.978, 17.022], [1.006, 0.546, 22.986], [6.255, 8.454, 24.083], [2.751, 3.208, 24.085], [6.255, 9.928, 22.694], [6.878, 3.19, 18.432], [9.716, 2.261, 20.369], [6.254, 1.956, 22.5], [1.069, 0.824, 20.741], [4.479, 8.612, 20.773], [4.503, 1.911, 24.458], [1.005, 1.916, 24.458], [4.459, 0.839, 20.85], [6.406, 2.206, 20.318], [9.755, 3.21, 24.085], [2.756, 9.931, 22.7], [9.775, 7.499, 20.359], [6.252, 3.206, 24.085], [1.107, 6.08, 20.804], [1.005, 7.164, 24.459], [9.758, 8.459, 24.087], [4.623, 10.007, 19.314], [2.755, 1.958, 22.5], [6.198, 8.72, 18.9], [4.505, 0.544, 22.985], [4.502, 5.793, 22.978], [7.962, 9.955, 19.142], [6.258, 7.204, 22.496], [4.308, 6.03, 20.836], [8.001, 1.911, 24.456], [0.828, 10.16, 19.032], [2.181, 1.684, 15.193], [2.759, 2.211, 20.33], [8.006, 7.161, 24.452], [1.004, 5.798, 22.982], [6.253, 7.347, 20.413], [1.001, 4.358, 24.512], [8.005, 3.386, 20.66], [0.984, 3.316, 20.647], [2.858, 0.791, 18.721], [4.503, 4.352, 24.506], [0.925, 4.771, 19.153], [3.19, 8.645, 18.531], [9.761, 1.96, 22.502], [2.756, 8.457, 24.085], [4.866, 4.479, 17.422], [9.818, 6.139, 18.938], [9.723, 8.878, 18.774], [8.004, 0.788, 20.816], [8.003, 4.354, 24.508], [8.054, 6.105, 20.8], [9.757, 9.931, 22.698], [8.007, 8.581, 20.623], [7.673, 9.68, 16.881], [6.254, 4.678, 22.693], [2.792, 7.455, 20.444], [9.683, 0.857, 18.874], [4.506, 7.159, 24.452], [2.754, 7.208, 22.498], [9.766, 7.21, 22.499], [1.818, 7.542, 16.565], [8.004, 5.793, 22.981], [1.118, 8.633, 20.395], [2.752, 4.68, 22.697], [8.005, 0.543, 22.985], [4.507, 9.601, 24.51], [8.003, 9.603, 24.511], [1.007, 9.606, 24.515], [6.093, 5.884, 16.116], [9.213, 0.85, 11.992], [9.287, 4.771, 15.021], [3.8, 9.828, 15.719], [9.446, 4.323, 13.227], [4.515, 7.056, 16.73], [9.846, 10.407, 15.326], [6.226, 4.005, 15.418], [2.008, 2.406, 13.506], [0.792, 8.942, 15.745], [9.948, 7.601, 15.722], [9.389, 5.985, 12.528], [1.333, 10.177, 17.009], [5.924, 2.976, 16.83], [2.709, 3.719, 18.934], [9.764, 3.635, 18.831], [4.368, 4.794, 19.18], [0.118, 5.874, 15.682], [7.433, 10.356, 13.811], [6.094, 5.718, 19.248], [3.028, 0.805, 16.528], [4.672, 3.334, 20.318], [4.554, 1.739, 16.754], [8.12, 0.171, 15.528], [2.826, 6.227, 18.677], [7.636, 1.764, 16.018], [1.223, 5.819, 14.413]]}, "structure_after_r2SCAN": {"cell_angstrom": [10.5, 10.5, 30.0], "elements": "Si Si Si O O Si O Si O O O O O Si O Si O Si O O O Si O O Si O O O O O Si Si Si O Si Si O Si O O O O Si O Si O O O O O Si Si O O O Si Si O O O Si O O Si O O O O O O O O O O Hf O Hf Hf Hf O O Hf O O O O O O Hf Hf O Hf Hf O O Hf Hf O O Hf Hf Hf O O O Hf O Hf O Hf Hf O O O O O Hf O O Hf O O O O O O O O O O Hf O O O O O Hf O O Hf O O O Hf O O O Ti O O O Ti Ti O O O Ti O O Ti Mo O O Ti O O Mo O O O", "tags": "01111111100001010101110111110010001100111110011111000000000100001001011121112222112112211221212212122121211122121112112211112121121122212122222111111111111111111111111111", "positions_angstrom": [[6.223, 4.49, 6.853], [5.334, 4.485, 9.538], [8.86, 2.222, 11.154], [3.629, 3.293, 13.169], [0.544, 3.355, 13.159], [2.572, 5.457, 9.826], [1.101, 4.968, 9.384], [3.384, 7.35, 17.236], [2.819, 4.94, 11.339], [4.187, 0.811, 6.203], [7.568, 8.087, 6.304], [6.368, 3.982, 8.381], [7.666, 4.291, 6.105], [5.582, 7.002, 13.03], [9.73, 7.758, 7.786], [3.209, 0.156, 11.73], [4.166, 2.169, 8.397], [8.244, 10.084, 12.284], [9.373, 4.705, 8.04], [8.294, 3.157, 12.363], [2.033, 1.206, 12.1], [3.67, 9.247, 14.138], [4.89, 8.663, 6.658], [2.034, 9.054, 14.119], [9.438, 7.322, 11.624], [6.166, 5.712, 10.122], [8.374, 7.125, 10.413], [7.088, 10.131, 11.14], [3.679, 10.112, 8.496], [10.27, 10.38, 7.513], [7.45, 0.154, 9.632], [9.988, 9.17, 8.527], [6.169, 7.696, 7.113], [6.127, 0.39, 8.678], [6.76, 7.175, 10.202], [4.149, 4.338, 12.058], [9.416, 6.224, 5.756], [9.2, 7.764, 6.251], [9.899, 3.26, 10.432], [4.964, 5.533, 12.741], [4.385, 7.909, 13.653], [0.462, 7.572, 11.174], [1.675, 8.252, 10.349], [8.571, 9.499, 9.204], [10.389, 3.931, 9.052], [6.104, 7.69, 11.626], [8.015, 1.671, 9.87], [5.036, 3.603, 10.878], [2.615, 7.077, 9.771], [9.003, 8.674, 12.421], [9.216, 4.729, 6.41], [3.746, 9.859, 6.876], [6.428, 7.874, 8.737], [5.076, 3.48, 6.248], [2.205, 9.547, 6.336], [0.645, 10.102, 6.18], [0.906, 2.618, 6.51], [0.977, 9.071, 9.147], [0.717, 1.18, 5.708], [3.865, 4.95, 8.951], [3.995, 2.358, 6.777], [5.842, 6.102, 6.815], [2.51, 2.918, 6.385], [4.596, 0.791, 9.159], [4.278, 0.818, 10.711], [0.59, 2.769, 8.13], [10.373, 3.712, 5.834], [2.587, 9.267, 11.201], [10.183, 8.895, 5.485], [6.675, 6.806, 14.194], [4.052, 10.408, 13.083], [7.962, 5.798, 17.003], [10.049, 4.669, 22.439], [6.525, 0.687, 18.678], [8.374, 4.879, 18.754], [1.213, 4.915, 16.793], [1.3, 0.534, 22.732], [6.549, 8.442, 23.829], [3.045, 3.196, 23.831], [6.549, 9.916, 22.44], [7.162, 3.173, 18.191], [9.997, 2.243, 20.122], [6.548, 1.944, 22.246], [1.373, 0.801, 20.503], [4.768, 8.587, 20.523], [4.797, 1.899, 24.204], [1.299, 1.904, 24.204], [4.741, 0.813, 20.591], [6.696, 2.181, 20.07], [10.049, 3.198, 23.832], [3.05, 9.919, 22.446], [10.07, 7.457, 20.105], [6.546, 3.194, 23.831], [1.395, 6.052, 20.555], [1.299, 7.152, 24.205], [10.052, 8.446, 23.833], [4.914, 9.97, 19.066], [3.049, 1.946, 22.246], [6.482, 8.685, 18.658], [4.798, 0.532, 22.731], [4.796, 5.78, 22.725], [8.249, 9.921, 18.918], [6.552, 7.192, 22.242], [4.585, 5.999, 20.582], [8.295, 1.899, 24.203], [1.098, 10.126, 18.822], [2.305, 1.694, 15.121], [3.051, 2.19, 20.094], [8.3, 7.149, 24.198], [1.298, 5.785, 22.729], [6.546, 7.322, 20.164], [1.295, 4.346, 24.258], [8.288, 3.363, 20.416], [1.273, 3.286, 20.395], [3.146, 0.786, 18.47], [4.797, 4.34, 24.252], [1.216, 4.735, 18.905], [3.442, 8.626, 18.299], [10.055, 1.948, 22.248], [3.05, 8.444, 23.831], [5.147, 4.457, 17.18], [10.13, 6.116, 18.662], [10.012, 8.844, 18.546], [8.289, 0.77, 20.569], [8.297, 4.342, 24.254], [8.358, 6.079, 20.535], [10.051, 9.919, 22.445], [8.293, 8.545, 20.383], [7.982, 9.668, 16.711], [6.548, 4.666, 22.439], [3.074, 7.434, 20.202], [9.964, 0.825, 18.646], [4.8, 7.147, 24.198], [3.048, 7.196, 22.244], [10.059, 7.198, 22.245], [2.025, 7.502, 16.368], [8.298, 5.781, 22.727], [1.405, 8.6, 20.169], [3.046, 4.668, 22.443], [8.298, 0.53, 22.732], [4.801, 9.589, 24.256], [8.297, 9.591, 24.257], [1.301, 9.594, 24.261], [6.349, 5.867, 15.956], [9.28, 0.81, 11.917], [9.576, 4.787, 14.966], [4.018, 9.824, 15.625], [9.511, 4.293, 13.185], [4.746, 7.048, 16.498], [10.11, 10.445, 15.064], [6.556, 4.006, 15.199], [2.079, 2.415, 13.453], [0.982, 8.95, 15.561], [10.188, 7.596, 15.491], [9.445, 5.95, 12.47], [1.56, 10.15, 16.823], [6.223, 2.955, 16.588], [3.012, 3.69, 18.702], [10.049, 3.606, 18.584], [4.651, 4.773, 18.951], [0.456, 5.89, 15.518], [7.545, 10.326, 13.754], [6.379, 5.685, 19.017], [3.27, 0.836, 16.389], [4.967, 3.311, 20.081], [4.823, 1.742, 16.486], [8.394, 0.185, 15.369], [3.105, 6.202, 18.44], [7.936, 1.786, 15.848], [1.499, 5.809, 14.202]]}, "run_times": ["melt and quench of 2 cells with the learned potential PET-MAD, 64 runs (170 atoms): 2,052 to 5,872 s each on 4 vCPUs (AMD EPYC, Intel Xeon).", "r²SCAN relaxation, 127 runs (170 atoms): 117 to 719 s each on 16 vCPUs (AMD EPYC, Intel Xeon).", "HSE06 single point, 4 runs (170 atoms): 478 to 1,026 s each on 16 vCPUs (AMD EPYC, Intel Xeon)."]}